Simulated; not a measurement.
{"formula": "Sc5Rh4Au", "space_group": "P4/mmm", "property": "Mössbauer parameters", "of": {"nucleus": "197Au"}, "method": {"name": "r²SCAN", "program": "dft", "known_error": "Those of linear gold(I) were 11 to 38% too small, and those of square-planar gold(III) up to 1.9 mm/s off, most of all where the measured one is near zero."}, "notes": ["Spin–orbit coupling is left out, which can move the gradients at and beside Au. In our tests it moved some heavy elements' by next to nothing, and Bi's in Bi₂Se₃ by over half.", "The line was fitted to shifts from −1.47 to +2.45 mm/s, so one outside that range may be further off."], "structure": {"cell": {"a": 3.199, "c": 16.74}, "sites": [["Sc", "1a", 0, 0, 0], ["Sc", "2g", 0, 0, 0.1937], ["Sc", "2g", 0, 0, 0.3885], ["Rh", "2h", 0.5, 0.5, 0.0969], ["Rh", "2h", 0.5, 0.5, 0.2921], ["Au", "1d", 0.5, 0.5, 0.5]], "relaxed_in": "r²SCAN", "starting_structure": "a calculated one from the Alexandria database"}, "values": {"sites": {"Au": {"isomer_shift_mm_per_s": null, "quadrupole_splitting_mm_per_s": 0.21, "Vzz_1e21_V_per_m2": 2.02, "asymmetry": 0, "Vzz_axis": "along c"}}}, "ground_state": {"method": "r²SCAN", "program": "dft", "energy_above_hull_meV_per_atom": 11, "magnetic_order": "none"}, "notes_on_the_results": {"notes": ["The parameters are for atoms at rest. Velocities are for the γ ray of 77.3 keV. The splitting has the sign of eQVzz, for the ground level's tabulated quadrupole moment Q of +547 mb (Stone, IAEA, INDC(NDS)-0833, 2021).", "At Au the isomer shift comes out as +5.78 mm/s.", "At Au, a coarser mesh of k-points changes the quadrupole splitting by 0.02 mm/s.", "By Löwdin's projections in the DFT code, Au's d orbitals hold 9.62 electrons, and dxy + dx²−y² − (dxz + dyz)/2 − dz² is +0.01, with z along the axis of Vzz. These counts move charge from anions to cations, so they compare only between sites with like neighbours, and to about 0.03 electron. A positive imbalance makes Vzz more positive, but uneven p orbitals, which aren't counted, often outweigh it.", "The isomer shift is against a source in Pt, from the density at the nucleus by a straight line that is fitted to the measured shifts of 12 sites. It misses those by nearly a fifth of their range, so the shift isn't given as a value."]}, "run_times": {"this_property": ["r²SCAN single point with electric field gradients (10 atoms, 2,352 k-points): 2.0 min on 4 vCPUs (Intel Xeon).", "r²SCAN single point with electric field gradients on a coarser k-mesh as a check (10 atoms, 1,176 k-points): 30 s on 4 vCPUs (Intel Xeon).", "r²SCAN single point (10 atoms, 484 k-points): 27 s on 4 vCPUs (AMD EPYC).", "Together these used 12 vCPU-minutes."]}}